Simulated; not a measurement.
{"formula": "SrIn2CrF8", "space_group": "P-1", "property": "phonon spectrum", "method": {"name": "harmonic phonons by finite displacements in r²SCAN+U", "program": "Our DFT code for the forces and phonopy 4.13 for the interpolation, with our own scripts for the force constants and sums", "known_error": "In our tests of r²SCAN, 11 of 136 crystals with a measured structure had an imaginary mode, and in 7 crystals whose lowest mode was at 20i to 73i cm⁻¹, VASP's lay within 9 cm⁻¹ of it."}, "notes": ["The force constants are from frozen waves at 8 distinct wavevectors, on a superlattice that is at least 10 Å across.", "The LO–TO splitting is from Born charges and ε∞ found by perturbation theory in our DFT code with PBEsol+U, on the crystal as relaxed in PBEsol+U, with a U of 2.8 eV on Cr, so the longitudinal modes and the highest frequency are less sure than the rest.", "The optical frequencies at Γ are without the shift of the longitudinal modes.", "The zone's boundary is listed only where a wave doubles the cell.", "The dispersion's lines are in the reciprocal axes of the conventional cell, and run from Γ up to the wave that doubles the primitive cell. A point with * is interpolated, which is least sure for the lowest branches, and can make a real mode imaginary. At ζ = 0 the longitudinal modes have their shift for that direction.", "A negative frequency is an imaginary one.", "Wavevectors q are in the reciprocal axes of the conventional cell.", "The remaining notes are on the crystal's structure and ground state.", "In our tests on five chlorides and bromides, the gap in r²SCAN with a U was up to 1.5 eV too narrow. We have tested no fluoride, whose gap may be several eV too narrow.", "r²SCAN+U can choose the wrong magnetic order, or give one to a crystal that really has none."], "caution": "Some of these results are doubtful; see the notes after them.", "values": {"has_imaginary_modes": true, "most_imaginary_frequency_cm-1": -12, "most_imaginary_at": "q = (1/2, 1/2, 0)", "highest_frequency_cm-1": 565, "optical_frequencies_at_gamma_cm-1": [12, 64, 86, 95, 97, 110, 116, 123, 128, 137, 165, 177, 186, 202, 202, 208, 218, 235, 241, 264, 279, 291, 310, 329, 337, 341, 371, 374, 401, 432, 471, 505, 525], "highest_longitudinal_frequency_at_gamma_cm-1": 565, "frequencies_at_zone_boundary_cm-1": {"q = (1/2, 1/2, 0)": [-12, 39, 45, 62, 72, 85, 101, 108, 110, 123, 136, 139, 148, 163, 171, 184, 194, 200, 220, 227, 237, 250, 260, 277, 302, 309, 327, 335, 349, 374, 398, 407, 462, 475, 495, 526], "q = (1/2, 0, 1/2)": [7, 37, 65, 68, 79, 97, 100, 115, 117, 122, 123, 146, 148, 152, 165, 186, 193, 206, 216, 233, 240, 256, 262, 265, 287, 309, 316, 347, 365, 388, 400, 407, 414, 479, 500, 546], "q = (1/2, 0, 0)": [31, 58, 63, 74, 77, 79, 90, 102, 105, 108, 124, 128, 135, 162, 187, 190, 197, 197, 222, 224, 239, 251, 274, 284, 290, 307, 313, 351, 361, 375, 392, 412, 425, 484, 500, 543], "q = (0, 1/2, 1/2)": [32, 38, 68, 72, 73, 87, 109, 111, 118, 126, 138, 143, 152, 153, 167, 182, 183, 211, 211, 215, 235, 242, 263, 271, 288, 311, 317, 339, 371, 384, 388, 423, 424, 490, 499, 551], "q = (0, 1/2, 0)": [40, 52, 64, 66, 72, 81, 84, 97, 114, 114, 124, 129, 151, 167, 183, 187, 200, 202, 208, 212, 225, 238, 267, 284, 295, 314, 317, 341, 346, 390, 399, 413, 432, 490, 503, 561], "q = (0, 0, 1/2)": [41, 46, 48, 68, 74, 78, 99, 114, 117, 127, 135, 142, 145, 154, 162, 174, 191, 202, 214, 221, 234, 245, 254, 286, 292, 313, 331, 351, 363, 384, 402, 413, 439, 474, 505, 536], "q = (1/2, 1/2, 1/2)": [45, 49, 65, 77, 85, 92, 99, 119, 124, 125, 134, 149, 149, 154, 163, 175, 188, 202, 209, 225, 229, 248, 268, 287, 295, 304, 323, 344, 351, 383, 391, 404, 460, 475, 498, 525]}, "dispersion_cm-1": {"(ζ, 0, 0)": {"ζ = 0": [0, 0, 0, 56, 69, 91, 95, 97, 111, 116, 123, 128, 142, 165, 186, 190, 202, 202, 214, 222, 235, 250, 269, 279, 291, 313, 331, 337, 355, 374, 401, 411, 432, 483, 505, 545], "ζ = 1/4*": [30, 38, 51, 56, 69, 82, 90, 100, 113, 116, 121, 130, 140, 163, 183, 187, 198, 211, 217, 223, 234, 253, 267, 284, 289, 310, 321, 345, 358, 375, 397, 411, 429, 484, 503, 544], "ζ = 1/2": [31, 58, 63, 74, 77, 79, 90, 102, 105, 108, 124, 128, 135, 162, 187, 190, 197, 197, 222, 224, 239, 251, 274, 284, 290, 307, 313, 351, 361, 375, 392, 412, 425, 484, 500, 543]}, "(0, ζ, 0)": {"ζ = 0": [0, 0, 0, 20, 70, 94, 95, 105, 110, 116, 123, 128, 138, 165, 179, 186, 202, 206, 208, 223, 235, 243, 268, 279, 291, 311, 335, 337, 349, 374, 401, 402, 432, 500, 505, 560], "ζ = 1/4*": [29, 33, 42, 56, 69, 80, 94, 101, 108, 122, 123, 130, 146, 162, 177, 188, 202, 205, 209, 216, 231, 240, 266, 285, 290, 313, 325, 340, 347, 383, 398, 410, 431, 495, 505, 561], "ζ = 1/2": [40, 52, 64, 66, 72, 81, 84, 97, 114, 114, 124, 129, 151, 167, 183, 187, 200, 202, 208, 212, 225, 238, 267, 284, 295, 314, 317, 341, 346, 390, 399, 413, 432, 490, 503, 561]}, "(0, 0, ζ)": {"ζ = 0": [0, 0, 0, 40, 66, 87, 95, 110, 113, 116, 123, 128, 142, 165, 186, 187, 202, 203, 208, 225, 235, 256, 272, 279, 291, 310, 337, 339, 358, 374, 401, 432, 434, 478, 505, 531], "ζ = 1/4*": [25, 29, 47, 67, 78, 80, 85, 106, 114, 118, 128, 131, 149, 162, 175, 185, 196, 203, 210, 222, 235, 250, 259, 286, 292, 312, 332, 347, 360, 378, 401, 422, 438, 476, 505, 533], "ζ = 1/2": [41, 46, 48, 68, 74, 78, 99, 114, 117, 127, 135, 142, 145, 154, 162, 174, 191, 202, 214, 221, 234, 245, 254, 286, 292, 313, 331, 351, 363, 384, 402, 413, 439, 474, 505, 536]}}, "density_of_states": {"bin_width_cm-1": 40, "percent_of_modes": [3, 10, 12, 12, 9, 11, 7, 8, 6, 7, 5, 2, 5, 3, 0], "percent_imaginary": "<0.1"}, "mean_frequency_cm-1": null, "zero_point_energy_meV_per_atom": null, "vibrational_entropy_J_per_K_mol_atoms": null, "isochoric_heat_capacity_J_per_K_mol_atoms": null}, "structure": {"cell": {"a": 5.146, "b": 5.455, "c": 6.455, "alpha": 92.06, "beta": 93.11, "gamma": 92.04}, "sites": [["Sr", "1a", 0, 0, 0], ["In", "2i", 0.4588, 0.5388, 0.7149], ["Cr", "1b", 0, 0, 0.5], ["F", "2i", 0.0931, 0.7363, 0.681], ["F", "2i", 0.1593, 0.23, 0.7161], ["F", "2i", 0.2976, 0.606, 0.0378], ["F", "2i", 0.3789, 0.1013, 0.2281]], "relaxed_in": "r²SCAN+U (U = 1 eV on Cr)", "starting_structure": "a calculated one from the Alexandria database"}, "ground_state": {"method": "r²SCAN+U", "program": "our DFT code", "energy_above_hull_meV_per_atom": 79, "magnetic_order": "ferromagnetic", "kind_of_order_is_decided_in_this_method": false}, "notes_on_the_results": {"notes": ["There are imaginary modes at 1 of the 8 wavevectors that were calculated. The lowest calculated mode is 12i cm⁻¹ at q = (1/2, 1/2, 0). It has 39% of its kinetic energy on Sr, 33% on F, 15% on Cr and 13% on In. So the crystal would probably distort at 0 K, unless zero-point motion prevents it. Heat can make such a structure stable, which harmonic phonons can't show.", "The sums over the modes don't count as values, since they need every mode to be real. With every imaginary mode taken as a real one of the same size, the sums over the zone give a mean frequency of 232 cm⁻¹, a zero-point energy of 43.2 meV per atom, and at 298 K an entropy of 29.2 and a heat capacity of 21.9 J/(K·mol of atoms). The lowest gap in the spectrum runs from 462 to 471 cm⁻¹.", "The forces are those of its calculated ferromagnetic order at 0 K.", "The remaining notes are on the crystal's structure and ground state.", "The magnetic order is undecided, since the lowest states are too close to rank with confidence."]}, "run_times": {"this_property": ["Our DFT code, r²SCAN+U single point, 178 runs (spin-polarised): from 15 s (12 atoms, 192 k-points) to 91 s (24 atoms, 96 k-points) on 16 vCPUs, summing to 2.1 h.", "Our DFT code, PBEsol+U single point, 4 runs (12 atoms, spin-polarised): from 6 s (36 k-points, light settings) to 12 s (54 k-points) on 4 vCPUs (AMD EPYC), summing to 36 s.", "Our DFT code, PBEsol+U single point (12 atoms, 210 k-points, spin-polarised): 12 s on 16 vCPUs (AMD EPYC).", "Our DFT code, PBEsol+U search for the lowest filling of the orbitals, 2 runs (12 atoms, 18 k-points, spin-polarised, light settings): 5 to 6 s each on 4 vCPUs (AMD EPYC).", "Our DFT code, PBEsol+U relaxation (12 atoms, 54 k-points, spin-polarised, 8 steps): 14 s on 16 vCPUs (AMD EPYC).", "Our DFT code, PBEsol+U single point with band energies, 2 runs (12 atoms, 210 k-points, spin-polarised): 18 s (bands at 38 k-points) and 19 s (bands at 191 k-points) on 16 vCPUs (AMD EPYC).", "Our DFT code, PBEsol+U DFPT permittivity and Born charges with their ground state (12 atoms, 80 k-points, further k-points of its own for the field's response, spin-polarised): 56 s on 16 vCPUs (AMD EPYC).", "phonopy, phonon spectrum and thermal properties from given force constants (12 atoms): 6 s on 4 vCPUs (AMD EPYC).", "phonopy, phonon density of states from given force constants (12 atoms): 3 s on 4 vCPUs (AMD EPYC).", "phonopy, phonon dispersion from given force constants (12 atoms): 2 s on 4 vCPUs (AMD EPYC).", "Together these used 34 vCPU-hours."]}}